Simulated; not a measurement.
{"series": "A free film of a compound in the phase polar orthorhombic (Pca2₁) with (001) faces, 6 layers of cations thick, at its crystal's own lattice, with 1 × (H2O taken up) on each face of the cell", "what_changes": "the compound", "about": "These values are gathered from the members' own records, and the series may have further members that aren't given here. A pair of members is compared in the methods that have both. The methods disagree on it if two put it in opposite orders, each by more than any stated margin, and it's otherwise too close to tell if one is within that margin. Signs are counted likewise. A percentage is null where the mean size is within the margin. Agreement between methods doesn't show that they're right.", "quantities": [{"quantity": "the film's energy over the compound's usual crystal, against free H2O at 0 K, in meV per cation", "methods_and_checks": ["Single points, in VASP unless another code is named, on r²SCAN+rVV10 structures that the learned potential PET-MAD searched, at 0 K with static nuclei. One-shot HSE06 is HSE06's energy and levels on r²SCAN+rVV10's orbitals, without self-consistency. r²SCAN+rVV10's adsorption energies of water, with no vibrations, against 10 heats measured on oxides' powders: 39% off on average (our mark is 25%), and 10 are too large in size; the changes between them are 59% off (mark 50%), and 26 of 33 go the right way. This missed our marks. r²SCAN+rVV10's adsorption energies of water and ammonia, with no vibrations, against 6 from thermal desorption off single faces of TiO2 and MgO: 24% off on average (our mark is 25%), and 5 are too large in size; the changes between them are 40% off (mark 50%), and 6 of 6 go the right way. This met our marks. r²SCAN+rVV10's surface energies with water, against 7 measured on powders: 62% off on average (our mark is 25%), and 0 are too large in size; the changes between them are 92% off (mark 50%), and 13 of 17 go the right way. This missed our marks. A search with twice the effort, from another seed, found a lower form, by over 0.02 J/m², in 3 of 34 films with an ending or moved ions that keep their phase. The largest gain was 0.09 J/m², or 8% of their mean surface energy. The records give the forms so found, but a film with no such start may have missed as much."], "members": [{"member": "HfO2", "note": "It has left its phase, as it was cut.", "r²SCAN+rVV10": 232.6, "r²SCAN": 191.7, "PBEsol": 173.4, "LDA": 161.3, "one-shot HSE06": 185.1, "HSE06": 183.6}, {"member": "ZrO2", "note": "It has left its phase, as it was cut.", "r²SCAN+rVV10": 212.0, "r²SCAN": 174.0, "PBEsol": 160.3, "LDA": 150.8, "one-shot HSE06": 170.5, "HSE06": 169.6}, {"member": "Hf0.5Zr0.5O2", "note": "It has left its phase, as it was cut.", "r²SCAN+rVV10": 217.9, "r²SCAN": 178.4, "PBEsol": 163.1, "LDA": 152.6, "one-shot HSE06": 174.2, "HSE06": 172.8}], "agreement": {"margin": 3.0, "all methods": {"on_each_member's_sign": {"agree": 3, "disagree": 0}, "on_each_pair's_order": {"agree": 2, "disagree": 0, "too_close_to_tell": 1}}, "r²SCAN against r²SCAN+rVV10": {"on_each_member's_sign": {"agree": 3, "disagree": 0}, "on_each_pair's_order": {"agree": 3, "disagree": 0}, "mean_difference": -39.5, "mean_absolute_difference_as_percent_of_the_mean_size": 17.9, "mean_absolute_difference_in_changes_between_members_as_percent_of_their_mean_size": 14.1}, "PBEsol against r²SCAN+rVV10": {"on_each_member's_sign": {"agree": 3, "disagree": 0}, "on_each_pair's_order": {"agree": 2, "disagree": 0, "too_close_to_tell": 1}, "mean_difference": -55.2, "mean_absolute_difference_as_percent_of_the_mean_size": 25.0, "mean_absolute_difference_in_changes_between_members_as_percent_of_their_mean_size": 36.4}, "LDA against r²SCAN+rVV10": {"on_each_member's_sign": {"agree": 3, "disagree": 0}, "on_each_pair's_order": {"agree": 2, "disagree": 0, "too_close_to_tell": 1}, "mean_difference": -65.9, "mean_absolute_difference_as_percent_of_the_mean_size": 29.9, "mean_absolute_difference_in_changes_between_members_as_percent_of_their_mean_size": 49.0}, "one-shot HSE06 against r²SCAN+rVV10": {"on_each_member's_sign": {"agree": 3, "disagree": 0}, "on_each_pair's_order": {"agree": 3, "disagree": 0}, "mean_difference": -44.2, "mean_absolute_difference_as_percent_of_the_mean_size": 20.0, "mean_absolute_difference_in_changes_between_members_as_percent_of_their_mean_size": 29.1}, "HSE06 against r²SCAN+rVV10": {"on_each_member's_sign": {"agree": 3, "disagree": 0}, "on_each_pair's_order": {"agree": 3, "disagree": 0}, "mean_difference": -45.5, "mean_absolute_difference_as_percent_of_the_mean_size": 20.6, "mean_absolute_difference_in_changes_between_members_as_percent_of_their_mean_size": 32.0}}}, {"quantity": "the film's gap, in eV", "methods_and_checks": ["Single points, in VASP unless another code is named, on r²SCAN+rVV10 structures that the learned potential PET-MAD searched, at 0 K with static nuclei. One-shot HSE06 is HSE06's energy and levels on r²SCAN+rVV10's orbitals, without self-consistency. The crystals' ionisation energies in HSE06, one-shot or self-consistent, against 9 from photoemission on oxides and GaN: 7% off on average (our mark is 10%), and 3 are too large in size; the changes between them are 71% off (mark 50%), and 24 of 27 go the right way. This missed our marks. A search with twice the effort, from another seed, found a lower form, by over 0.02 J/m², in 3 of 34 films with an ending or moved ions that keep their phase. The largest gain was 0.09 J/m², or 8% of their mean surface energy. The records give the forms so found, but a film with no such start may have missed as much. With hydrogen on the faces, the levels depend on which of several nearly tied arrangements is lowest. In 33 of our first 94 watered films with several forms, those within 0.1 eV of each other differed by over 0.5 eV in the vacuum's step, and by up to 1.9 eV, or 30% of an ionisation energy. One-shot gaps are wider than self-consistent ones by 10% in TiO2, 32% in CeO2, and within 5% of them in our other compounds that had both."], "members": [{"member": "HfO2", "note": "It has left its phase, as it was cut.", "r²SCAN+rVV10": 4.62, "one-shot HSE06": 5.89, "HSE06": 5.78}, {"member": "ZrO2", "note": "It has left its phase, as it was cut.", "r²SCAN+rVV10": 4.32, "one-shot HSE06": 5.55, "HSE06": 5.45}, {"member": "Hf0.5Zr0.5O2", "note": "It has left its phase, as it was cut.", "r²SCAN+rVV10": 4.44, "one-shot HSE06": 5.67, "HSE06": 5.56}], "agreement": {"margin": 0.05, "all methods": {"on_each_member's_sign": {"agree": 3, "disagree": 0}, "on_each_pair's_order": {"agree": 3, "disagree": 0}}, "one-shot HSE06 against r²SCAN+rVV10": {"on_each_member's_sign": {"agree": 3, "disagree": 0}, "on_each_pair's_order": {"agree": 3, "disagree": 0}, "mean_difference": 1.24, "mean_absolute_difference_as_percent_of_the_mean_size": 27.9, "mean_absolute_difference_in_changes_between_members_as_percent_of_their_mean_size": 13.3}, "HSE06 against r²SCAN+rVV10": {"on_each_member's_sign": {"agree": 3, "disagree": 0}, "on_each_pair's_order": {"agree": 3, "disagree": 0}, "mean_difference": 1.14, "mean_absolute_difference_as_percent_of_the_mean_size": 25.5, "mean_absolute_difference_in_changes_between_members_as_percent_of_their_mean_size": 13.3}}}, {"quantity": "the vacuum's level beside the polarisation's negative face, over that beside its positive one, in eV", "methods_and_checks": ["Single points, in VASP unless another code is named, on r²SCAN+rVV10 structures that the learned potential PET-MAD searched, at 0 K with static nuclei. One-shot HSE06 is HSE06's energy and levels on r²SCAN+rVV10's orbitals, without self-consistency. It hasn't been checked against measurements. A search with twice the effort, from another seed, found a lower form, by over 0.02 J/m², in 3 of 34 films with an ending or moved ions that keep their phase. The largest gain was 0.09 J/m², or 8% of their mean surface energy. The records give the forms so found, but a film with no such start may have missed as much. With hydrogen on the faces, the levels depend on which of several nearly tied arrangements is lowest. In 33 of our first 94 watered films with several forms, those within 0.1 eV of each other differed by over 0.5 eV in the vacuum's step, and by up to 1.9 eV, or 30% of an ionisation energy."], "members": [{"member": "HfO2", "note": "It has left its phase, as it was cut.", "r²SCAN+rVV10": 0.47, "r²SCAN": 0.47, "PBEsol": 0.45, "LDA": 0.46}, {"member": "ZrO2", "note": "It has left its phase, as it was cut.", "r²SCAN+rVV10": 0.42, "r²SCAN": 0.42, "PBEsol": 0.42, "LDA": 0.43}, {"member": "Hf0.5Zr0.5O2", "note": "It has left its phase, as it was cut.", "r²SCAN+rVV10": 0.41, "r²SCAN": 0.41, "PBEsol": 0.4, "LDA": 0.41}], "agreement": {"margin": 0.05, "all methods": {"on_each_member's_sign": {"agree": 3, "disagree": 0}, "on_each_pair's_order": {"agree": 0, "disagree": 0, "too_close_to_tell": 3}}, "r²SCAN against r²SCAN+rVV10": {"on_each_member's_sign": {"agree": 3, "disagree": 0}, "on_each_pair's_order": {"agree": 1, "disagree": 0, "too_close_to_tell": 2}, "mean_difference": 0.0, "mean_absolute_difference_as_percent_of_the_mean_size": 0.0, "mean_absolute_difference_in_changes_between_members_as_percent_of_their_mean_size": null}, "PBEsol against r²SCAN+rVV10": {"on_each_member's_sign": {"agree": 3, "disagree": 0}, "on_each_pair's_order": {"agree": 0, "disagree": 0, "too_close_to_tell": 3}, "mean_difference": -0.01, "mean_absolute_difference_as_percent_of_the_mean_size": 2.3, "mean_absolute_difference_in_changes_between_members_as_percent_of_their_mean_size": null}, "LDA against r²SCAN+rVV10": {"on_each_member's_sign": {"agree": 3, "disagree": 0}, "on_each_pair's_order": {"agree": 0, "disagree": 0, "too_close_to_tell": 3}, "mean_difference": 0.0, "mean_absolute_difference_as_percent_of_the_mean_size": 1.5, "mean_absolute_difference_in_changes_between_members_as_percent_of_their_mean_size": null}}}]}